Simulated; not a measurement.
{"formula": "MgCdSi2As4", "space_group": "I-4", "property": "effective masses", "method": {"name": "r²SCAN without spin–orbit coupling or phonons, as the bare bands' conductivity masses, averaged over each edge's carriers at 300 K", "program": "The DFT code and BoltzTraP2 26.3.1", "known_error": "In our tests against HSE06 with spin–orbit coupling, r²SCAN's mean masses were 8% off for the electrons of 12 semiconductors and 13% off for the holes of nine, which were mostly too light."}, "notes": ["A carrier's mass is the harmonic mean over directions.", "The distance to the next band is the least at one k-point, among the states within 0.1 eV of the edge.", "Coordinates of k are in the reciprocal axes of the conventional cell.", "The remaining notes are on the crystal's structure and ground state.", "The gap in r²SCAN is typically 20 to 30% too narrow, by our tests."], "values": {"electron_mass_mₑ": 0.32, "electron_masses_by_direction_mₑ": {"in the ab plane": 0.27, "along c": 0.48}, "electron_density_of_states_mass_mₑ": 0.41, "effective_density_of_conduction_states_at_300_K_per_cm3": 6.5e+18, "conduction_bottom_at": "near k = (0, 0, 0.11)", "distance_to_the_next_conduction_band_eV": 0.05, "hole_mass_mₑ": 0.44, "hole_masses_by_direction_mₑ": {"in the ab plane": 0.55, "along c": 0.31}, "hole_density_of_states_mass_mₑ": 0.46, "effective_density_of_valence_states_at_300_K_per_cm3": 7.9e+18, "valence_top_at": "Γ", "distance_to_the_next_valence_band_eV": 0.15}, "structure": {"cell": {"a": 5.912, "c": 10.823}, "sites": [["Mg", "2a", 0, 0, 0], ["Cd", "2c", 0, 0.5, 0.25], ["Si", "2b", 0, 0, 0.5], ["Si", "2d", 0, 0.5, 0.75], ["As", "8g", 0.2114, 0.2535, 0.6229]], "relaxed_in": "r²SCAN", "starting_structure": "a calculated one from the Open Quantum Materials Database"}, "ground_state": {"method": "r²SCAN", "program": "dft", "energy_above_hull_meV_per_atom": 0, "magnetic_order": "none"}, "run_times": {"this_property": ["r²SCAN single point with band energies, 2 runs (8 atoms, 4×4×4 k-mesh): 5 s (bands at 1 k-point) and 10 s (bands at 48 k-points) on 4 vCPUs (AMD EPYC).", "r²SCAN single point with band energies, 5 runs (8 atoms, 4×4×4 k-mesh): from 12 s (bands at 254 k-points) to 25 s (bands at 320 k-points) on 16 vCPUs, summing to 94 s.", "BoltzTraP2, band interpolation and Boltzmann transport (8 atoms, 6 bands, 808 irreducible k-points): 39 s on 4 vCPUs (AMD EPYC).", "Together these used 29 vCPU-minutes."]}}